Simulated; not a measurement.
{"formula": "AlSiP", "space_group": "R3m", "property": "Seebeck coefficient against doping and temperature", "of": {"carriers": "electrons"}, "method": {"name": "Boltzmann equation at a constant relaxation time, on HSE06's bands with spin–orbit coupling, as our own script fitted them to its levels and r²SCAN's", "program": "The DFT code and BoltzTraP2 26.3.1", "known_error": "In our only tests with gaps over 1 eV in r²SCAN, on three oxides and TiCoSb, whose gaps reach 2.2 eV, it fell short of all 14 measured coefficients, typically by a third. Our checks add no k-points between the lines that a note describes, so a value can occasionally be off by several times what they show, above all where many bands cross near an edge, as in a supercell."}, "notes": ["Each mass is that of one parabolic band with as many electrons and the same conductivity or Seebeck coefficient.", "The values without an axis are for grains of all orientations side by side.", "While one sign of carrier conducts, the coefficient depends on how the relaxation time changes with energy, and not on its length. The second set of values has scattering in proportion to the density of states, which in doped crystals missed measurements by more, nearly always falling short, and sometimes had the wrong sign.", "The highest power factor is sought among the dopings of 10¹⁷ to 10²¹ per cm³ that give the coefficient the carriers' own sign, and leave the Fermi level within 0.5 eV of the gap.", "Doping only moves the Fermi level in the static crystal's bands, which is crude at 10²¹ per cm³. Phonon drag and polarons are left out, and whether the crystal can be so doped or so heated isn't calculated.", "The remaining notes are on the crystal's structure and ground state.", "The gap in r²SCAN is typically 20 to 30% too narrow, by our tests."], "structure": {"cell": {"a": 3.856, "c": 28.693}, "sites": [["Al", "3a", 0, 0, 0], ["Al", "3a", 0, 0, 0.4445], ["Si", "3a", 0, 0, 0.2194], ["Si", "3a", 0, 0, 0.9133], ["P", "3a", 0, 0, 0.1397], ["P", "3a", 0, 0, 0.3623]], "relaxed_in": "r²SCAN", "starting_structure": "a calculated one from the Alexandria database"}, "values": {"net_doping_per_cm3": [1e+18, 1e+19, 1e+20, 1e+21], "seebeck_coefficient_microvolt_per_K": {"300 K": [-553, -356, -173, -44], "600 K": [-646, -448, -255, -83], "900 K": [-693, -495, -298, -115]}, "seebeck_coefficient_with_scattering_by_density_of_states_microvolt_per_K": {"300 K": [-504, -307, -123, -42], "600 K": [-599, -401, -212, -70], "900 K": [-655, -457, -263, -92]}, "seebeck_coefficient_by_axis_microvolt_per_K": {"a": {"300 K": [-558, -361, -178, -44], "600 K": [-651, -453, -259, -83], "900 K": [-696, -497, -300, -114]}, "c": {"300 K": [-521, -323, -135, -31], "600 K": [-603, -405, -213, -83], "900 K": [-664, -466, -273, -127]}}, "conductivity_over_relaxation_time_1e18_per_ohm_m_s": {"300 K": [0.083, 0.83, 8.1, 71], "600 K": [0.078, 0.78, 7.7, 70], "900 K": [0.074, 0.74, 7.3, 68]}, "conductivity_over_relaxation_time_by_axis_1e18_per_ohm_m_s": {"a": {"300 K": [0.11, 1.1, 11, 100], "600 K": [0.11, 1.1, 10, 98], "900 K": [0.1, 1.0, 10, 95]}, "c": {"300 K": [0.033, 0.33, 2.8, 12], "600 K": [0.022, 0.22, 2.0, 12], "900 K": [0.018, 0.18, 1.7, 13]}}, "undoped_seebeck_coefficient_microvolt_per_K": {"900 K": -337}, "undoped_seebeck_coefficient_with_scattering_by_density_of_states_microvolt_per_K": {"900 K": 29}, "undoped_seebeck_coefficient_by_axis_microvolt_per_K": {"a": {"900 K": -345}, "c": {"900 K": -249}}, "undoped_conductivity_over_relaxation_time_1e18_per_ohm_m_s": {"900 K": 0.00032}, "undoped_conductivity_over_relaxation_time_by_axis_1e18_per_ohm_m_s": {"a": {"900 K": 0.00044}, "c": {"900 K": 8.1e-05}}, "undoped_carriers_of_each_sign_per_cm3": {"900 K": 2800000000000000.0}, "fermi_level_above_the_conduction_band_bottom_eV": {"300 K": [-0.1, -0.04, 0.03, 0.2], "600 K": [-0.26, -0.14, -0.01, 0.2], "900 K": [-0.44, -0.26, -0.07, 0.18]}, "conductivity_mass_in_electron_masses": {"300 K": [0.34, 0.34, 0.35, 0.4], "600 K": [0.36, 0.36, 0.37, 0.4], "900 K": [0.38, 0.38, 0.39, 0.42]}, "seebeck_mass_in_electron_masses": {"300 K": [1.6, 1.6, 1.6, 1.5], "600 K": [1.6, 1.6, 1.6, 1.5], "900 K": [1.6, 1.6, 1.6, 1.4]}, "highest_power_factor_over_relaxation_time_1e10_W_per_m_K2_s": {"300 K": 27, "600 K": 64, "900 K": 98}, "doping_at_that_power_factor_per_cm3": {"300 K": 3e+20, "600 K": 4e+20, "900 K": 5e+20}, "seebeck_coefficient_at_that_power_factor_microvolt_per_K": {"300 K": -111, "600 K": -153, "900 K": -164}, "gap_of_these_bands_eV": 1.73}, "ground_state": {"method": "r²SCAN", "program": "dft", "energy_above_hull_meV_per_atom": 61, "magnetic_order": "none"}, "notes_on_the_results": {"notes": ["The bands are r²SCAN's, corrected by a fit to HSE06's own levels at 58 k-points. Near the edges the fit misses a point that is left out of it by about 1 meV, on average.", "The bands have a gap of 1.73 eV, against a gap of 1.36 eV in r²SCAN with spin–orbit coupling.", "Within 0.3 eV of their bottom, the conduction bands have minima at the zone-boundary point k = (0, 0.5, 1) (3 valleys) and at the zone-boundary point k = (0, 0.5, 1) (3 valleys, 0.26 eV higher). Here k is in the reciprocal axes of the conventional cell. Valleys with a barrier of under 15 meV between them count as one. Where two bands cross, the interpolation can make the crossing look like a valley.", "The sums count the calculated bands' states within 1.2 eV of the band edges, with BoltzTraP2's limit on the Fermi function's argument (fd._FD_XMAX) set to 60. For the second set, our script finds the mean squared velocity at each energy in bins of 0.005 meV, on up to eight randomly shifted k-meshes.", "BoltzTraP2 interpolated the bands from 705 k-points that symmetry leaves distinct, and misses further points near the edges by about 1 meV. The crystal's lattice planes lie up to 9.6 Å apart, so each k-point near a band edge was put on a line of 12 across the zone, at right angles to those planes. As a check, the sums were repeated with lines of half as many, and with a Fourier series that is smoother from one line to the next, each time with other random shifts. That changes the given tables of Seebeck coefficients and conductivities by 2% or less, with a coefficient's size taken as at least 86 μV/K and at most 500.", "The undoped values hang on the gap, and the coefficient above all on the assumption that electrons and holes have the same relaxation time. At 900 K the two sets disagree even in its sign, so the bands alone don't settle it. At 900 K they hold only for a perfect crystal, since a real one's defects can outnumber so few carriers. At 300 and 600 K so few carriers cross the gap that they aren't given."]}, "run_times": {"this_property": ["r²SCAN+SOC single point with band energies, 3 runs (6 atoms, 100 k-points): from 7 s (bands at 49 k-points) to 17 s (bands at 234 k-points) on 16 vCPUs (AMD EPYC), summing to 38 s.", "r²SCAN+SOC single point with band energies (6 atoms, 100 k-points, bands at 10 k-points): 9 s on 4 vCPUs (AMD EPYC).", "Gaussian-process model of a hybrid's correction to the bands, 3 runs: 2 to 3 s each on 4 vCPUs (AMD EPYC), summing to 8 s.", "HSE06+SOC single point with band energies, 2 runs (6 atoms, 64 k-points, light settings): 58 s (bands at 20 k-points) and 84 s (bands at 28 k-points) on 16 vCPUs (AMD EPYC).", "r²SCAN+SOC single point with band energies, 2 runs (6 atoms, 100 k-points): 20 s (bands at 163 k-points) and 22 s (bands at 164 k-points) on 16 vCPUs (Intel Xeon).", "BoltzTraP2, band interpolation and Boltzmann transport, 3 runs (6 atoms, 16 bands): from 26 s to 30 s (both of those: 705 irreducible k-points) on 4 vCPUs (AMD EPYC), summing to 85 s.", "BoltzTraP2, band interpolation and search for valleys (6 atoms, 16 bands, 384 irreducible k-points): 7 s on 4 vCPUs (AMD EPYC).", "Together these used 66 vCPU-minutes."]}}